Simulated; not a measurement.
{"title": "Infrared bands of the groups that end Si(100)-(2×1), with one Br on each dimer atom", "sort": "a face's ending", "surface": "Si(100)-(2×1), with one Br on each dimer atom", "series": [{"series": "faces that are ended with Br", "what_changes": "the surface", "here": "Si(100)-(2×1), with one Br on each dimer atom"}], "method": {"structures": "The slab was cut from the bulk crystal, with 7 atomic layers and an H-capped back. The lowest 2 layers and their H are held. r²SCAN+rVV10 in our DFT code relaxed the slab. The periodic cell is 10.87 by 10.87 Å at 90°, with about 10 Å of vacuum along z. For this record each method relaxed all but the 32 held atoms again, in that same cell, by our quasi-Newton optimiser on VASP's forces, to 0.015 eV/Å unless a doubt says otherwise.", "dft": "Plane-wave PAW DFT in VASP 6.6.1, with a cutoff of 520 eV, a 2×2 mesh of k-points shifted from Γ by 0.5 and 0.5 of a step, Gaussian smearing of 0.01 eV, a dipole correction, and no spin unless a note says so. A value is r²SCAN+rVV10's unless it names another method.", "vibrations": "Each method's force constants are from central differences of its forces, at ±0.03 Å, or ±0.015 Å for an H on C, N, O, F or another H. Only the atoms whose positions are listed move: the top's ending groups, and usually the atoms that hold them. The others are held in place, and atoms that a translation of the slab relates share their constants.", "bands": "A band gathers nearby modes with one assignment, and gives their summed intensity and their mean wavenumber, weighted by the intensities of r²SCAN+rVV10's modes. Another method's modes, and those with every moving H replaced by D, are matched by overlap, and left out where that is poor. Modes under 300 cm⁻¹ aren't given, nor the slab's own, nor most that are dark because like groups move out of phase. A band's coupling is the kinetic energy that the held neighbours would have as free masses, as a share of its own. It's stated from 4%, where the band is less sure, and the band is left out from 8%, or from 30% for a ligand's own motion. Some that are given still lie among the slab's own phonons, and would mix with them.", "assignments": "Our code makes the assignments, by each bond's share of the potential energy and the bends' kinetic energies. Shares are rough for bends, and for bonds in a ring or a bridge, so a name with a share under half is unsure too. “On” lists a group's bonded neighbours, and a dash says nothing of a bond's order. A force constant is the Cartesian one between the bond's two atoms, along the bond, and not a valence one.", "intensities": "An intensity is the usual double-harmonic one, per mole of cells, for only the named directions of the field. The normal one is from the slope of the whole cell's dipole, so it includes the slab's screening, and is that for a field in the vacuum. That slope is found from the forces in fields of ±0.1 V/Å. The in-plane one sums both directions, from PBEsol's Born charges by perturbation theory, with no dipole correction. These are rough on so few k-points, and what their sum misses zero by is taken off the slab's own heavy atoms. "}, "known_errors": ["Against 31 measured bands of groups on semiconductors, r²SCAN+rVV10's wavenumbers (with anharmonicity for stretches of H, and otherwise harmonic) are a median 0.6% off, or 12 cm⁻¹, with 12 too high. 30 are within 6%, and the worst is 7% off. Of 23 differences of 20 cm⁻¹ or more between like bands, 23 have the right sign, and their median error is 30%. That passed our marks, which were a median of 2.5%, nine in ten within 6%, four signs in five, and differences to 50%.", "Intensities weren't checked on surfaces. In 21 measured bands of 8 small gases, r²SCAN+rVV10's are a median 18% off, and lie between 0.7 and 1.6 times the measured ones, which are themselves unsure by 10 to 20%.", "On 10 structures, letting one more shell of atoms move moved the bands above 1200 cm⁻¹ by a median of under 0.1% (at most 0.9%), and moved or split the lower ones by a median 0.7% (at most 7.4%). The former's intensities of over 10 km/mol changed by a median of under 1% (at most 87%).", "On 10 structures, a cutoff of 800 eV with finer grids (or on a metal a finer k-mesh and semicore shells) moved the bands above 1200 cm⁻¹ by a median 0.4% (at most 0.9%), and moved or split the lower ones by a median 0.2% (at most 2.1%). The former's intensities of over 10 km/mol changed by a median 3% (at most 25%).", "Wavenumbers are unscaled, and are for this one structure at rest, with its periodic images moving in phase. Overtones, Fermi resonances, line widths, temperature, other conformers and sites, and coupling to groups that are held are all left out."], "on_this_surface": {"moving_atoms": "Si₈Br₈", "modes_given": "8 of 48", "bands": [{"assignment": "Si–Br stretch of Br on Si", "at": "Br73 Br74 Br75 Br76 Br77 Br78 Br79 Br80", "share_percent": 69, "mixed_with": "motion of the slab's own bonds (30%)", "coupling_percent": 5, "modes": 8, "harmonic_per_cm": {"r²SCAN+rVV10": 473, "rev-vdW-DF2": 456, "PBEsol": 464}, "range_per_cm": [437, 490], "by_field_per_cm": {"normal": 490, "in_plane": 462}, "normal_intensity_km_per_mol": {"r²SCAN+rVV10": 53, "rev-vdW-DF2": 46, "PBEsol": 47}, "in_plane_intensity_km_per_mol": {"PBEsol": 86}, "bond_Å": {"r²SCAN+rVV10": 2.22, "rev-vdW-DF2": 2.239, "PBEsol": 2.224}, "force_constant_eV_per_Å2": 12.0}], "agreement": "rev-vdW-DF2's wavenumbers lie a mean 3.6% below r²SCAN+rVV10's. PBEsol's wavenumbers lie a mean 1.9% below r²SCAN+rVV10's.", "positions_Å": "Si49 3.22 4.93 13.68; Si50 5.94 7.65 13.68; Si51 2.21 0.50 13.68; Si52 4.93 3.22 13.68; Si53 7.65 5.94 13.68; Si54 -0.51 -2.21 13.68; Si55 -2.21 -0.50 13.68; Si56 0.51 2.21 13.68; Br73 2.71 5.45 15.77; Br74 5.43 8.16 15.78; Br75 2.73 -0.01 15.78; Br76 5.44 2.71 15.78; Br77 8.16 5.43 15.77; Br78 0.01 -2.72 15.78; Br79 -2.73 0.01 15.77; Br80 -0.01 2.72 15.78"}, "run_times": ["r²SCAN+rVV10 relaxation in VASP, after a rough warm-up in PBEsol (80 atoms): 339 s on 32 vCPUs (AMD EPYC).", "r²SCAN+rVV10 force constants and dipole derivatives by finite differences in VASP, after a rough warm-up in PBEsol, 2 runs (80 atoms): 1,602 to 2,322 s each on 32 vCPUs (AMD EPYC, Intel Xeon).", "r²SCAN+rVV10 forces in two fields along the normal in VASP, after a rough warm-up in PBEsol (80 atoms): 424 s on 32 vCPUs (AMD EPYC).", "rev-vdW-DF2 relaxation in VASP, after a rough warm-up in PBEsol (80 atoms): 586 s on 16 vCPUs (AMD EPYC).", "rev-vdW-DF2 force constants and dipole derivatives by finite differences in VASP, after a rough warm-up in PBEsol, 2 runs (80 atoms): 2,023 to 2,175 s each on 16 vCPUs (AMD EPYC).", "rev-vdW-DF2 forces in two fields along the normal in VASP, after a rough warm-up in PBEsol (80 atoms): 407 s on 16 vCPUs (AMD EPYC).", "PBEsol relaxation in VASP, after a rough warm-up in PBEsol (80 atoms): 285 s on 16 vCPUs (AMD EPYC).", "PBEsol force constants and dipole derivatives by finite differences in VASP, after a rough warm-up in PBEsol, 2 runs (80 atoms): 1,293 to 1,464 s each on 16 vCPUs (AMD EPYC).", "PBEsol Born charges by perturbation theory in VASP, after a rough warm-up in PBEsol (80 atoms): 2,570 s on 16 vCPUs (AMD EPYC).", "PBEsol forces in two fields along the normal in VASP, after a rough warm-up in PBEsol (80 atoms): 386 s on 16 vCPUs (AMD EPYC)."]}